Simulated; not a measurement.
{"material": "amorphous SiO₂/largely crystalline HfO₂ with an oxide layer of 75% Pa and 25% V", "family": "dipole layers between amorphous silica and largely crystalline hafnia", "design": {"dopant": "V", "codopant": "Pa", "share": 75}, "added_cations_1e14_per_cm2": {"Pa": 5.44, "V": 1.81}, "method": "Learned potentials made this structure. NEP89 quenched the two films, and PET-MAD relaxed them, and then, with every mass set to 25 u, melted the middle of the stack at 5000 K, held it at 3200 K for 4.5 ps, cooled it to 1400 K in 9 ps and then to 100 K, and relaxed it. r²SCAN at 500 eV (PAW, Γ point, dipole correction) then relaxed it for up to 12 steps, towards 0.12 eV/Å. Atoms tagged 0 stayed where the potentials put them, and those tagged 2 moved as one body. The undoped stacks' and crystalline oxides' values were calculated beforehand in the DFT code, with the same PAW files. A threshold shift is the vacuum step of a blank, which is the same stack with a layer of HfO₂, less this stack's.", "check_against_measurements": "This method missed its check: for six elements, differences between mean shifts were 0.32 V off, where 0.25 was allowed and predicting no change gives 0.44. That supports a large change's direction, and not its size. The other quantities are unchecked. No measured shift was compared for Pa. No measured shift was compared for V.", "limits": "There is no silicon channel, gate metal or fixed charge, and the layer was put at the interface by hand. The potentials have no explicit long-range electrostatics. PET-MAD's energies favour large dipoles more than r²SCAN's do, so it probably exaggerates differences between layers. The slab's free faces can set its gap. The melt's height is fixed by an assumed volume for each oxide, which the added thickness mostly repeats.", "note": "This is one small glass. Its step scatters from glass to glass by 0.6 to 1.2 V, depending on the layer, so only the mean of many is a prediction. A state's shares are as the DFT code divides it among the atoms, and another division would give other shares.", "zero_of_the_shifts": "The blank only adds HfO₂ to HfO₂, which should shift nothing, yet its vacuum step lies 0.26 ± 0.05 V from that of the stack with no layer, for an unknown cause. So the zero of these shifts is unsure by about that much, and those from the blank were mostly more negative than the measured ones.", "threshold_shift_of_all_cells_V": {"mean": -0.267, "standard_error": 0.06, "cells": 127, "mean_from_the_stack_with_no_layer": -0.001}, "r2SCAN": {"vacuum_step_hafnia_less_silica_eV": -0.839, "slab_gap_eV": 2.928, "highest_filled_state_shares": {"O": 0.87, "Si": 0.0, "Hf": 0.02, "Pa": 0.11, "V": 0.0}, "lowest_empty_state_shares": {"O": 0.2, "Si": 0.0, "Hf": 0.02, "Pa": 0.4, "V": 0.39}, "threshold_shift_V": -0.215, "largest_force_left_eV_per_angstrom": 0.105, "dopants": {"Pa": {"effective_coordination_number": 6.12, "oxygen_bond_angstrom": 2.217, "share_of_its_oxygens_on_Si": 0.03, "share_of_its_oxygens_on_Hf": 0.76}, "V": {"effective_coordination_number": 3.83, "oxygen_bond_angstrom": 1.714, "share_of_its_oxygens_on_Si": 0.12, "share_of_its_oxygens_on_Hf": 0.38}}, "Si_O_Si_bridges": 45, "oxygens_on_one_Si": 5, "O_O_bonds": 0}, "structure_from_the_learned_potentials": {"cell_angstrom": [10.5, 10.5, 30.0], "elements": "O Si O O O Si Si Si Si O O Si O O Si O O Si O O O Si O O O O O Si Si Si O O O O O Si O Si O Si O O O Si Si O O O Si Si O O Si O Si O O O O O O Si O O Si O O O O O O Si Hf O O Hf O Hf O Hf O O Hf O Hf O O O O O Hf Hf Hf O O Hf O O O Hf O Hf O Hf O O O O Hf Hf Hf Hf O Hf O O O Hf O O O O O Hf O Hf O O O O Hf O O O O Hf O O O O O Hf O O Pa Pa O O O O O O O O O O V Pa O Pa O O O O O O Pa V O O Pa O", "tags": "0001011010000111101011011110001101000101110000011001111010000110010101112222112111222211111122212211222211112211122221122121221111122111212222111111111111111111111111111111", "positions_angstrom": [[9.705, 2.914, 5.31], [5.353, 4.503, 6.72], [2.316, 9.972, 5.834], [6.024, 3.653, 10.622], [0.91, 6.389, 7.65], [8.952, 6.141, 12.026], [5.031, 10.424, 11.739], [0.956, 6.766, 6.051], [2.635, 6.987, 13.502], [6.154, 0.969, 7.916], [7.594, 1.298, 5.748], [10.492, 2.656, 8.46], [0.578, 3.699, 7.364], [7.492, 8.638, 10.235], [4.735, 2.686, 10.893], [1.998, 8.069, 12.442], [2.007, 9.797, 10.243], [9.18, 1.547, 6.086], [5.192, 10.098, 10.145], [6.654, 5.392, 6.341], [0.917, 3.508, 12.126], [2.086, 9.581, 11.882], [1.204, 1.643, 8.838], [3.552, 10.127, 12.308], [7.648, 7.218, 12.45], [5.254, 1.532, 11.931], [8.867, 4.494, 11.863], [7.882, 5.614, 7.346], [3.874, 9.891, 6.371], [2.011, 6.292, 8.836], [9.937, 6.315, 13.266], [6.461, 6.22, 10.008], [5.508, 2.968, 6.203], [0.819, 10.457, 12.442], [10.183, 0.298, 5.736], [0.75, 9.684, 6.3], [4.953, 0.424, 5.668], [7.763, 7.165, 9.64], [9.308, 1.839, 7.685], [2.42, 3.933, 12.563], [10.051, 0.073, 10.138], [3.48, 3.555, 11.382], [0.666, 5.363, 5.228], [6.073, 1.426, 6.35], [3.725, 6.947, 6.533], [9.153, 5.271, 6.502], [5.13, 4.514, 8.341], [1.802, 5.78, 10.238], [9.944, 3.321, 11.466], [10.303, 4.247, 6.043], [4.221, 5.457, 6.076], [10.005, 3.324, 9.836], [0.935, 0.073, 9.277], [9.873, 6.382, 16.824], [6.309, 4.702, 9.449], [3.804, 10.355, 7.935], [9.436, 1.847, 11.979], [2.442, 7.147, 5.597], [4.506, 8.368, 6.296], [0.769, 9.697, 7.933], [0.193, 8.203, 5.834], [7.53, 8.79, 11.864], [6.165, 9.473, 12.413], [7.91, 7.113, 7.997], [4.909, 0.551, 8.885], [2.466, 5.482, 12.957], [7.689, 4.542, 8.568], [4.321, 1.931, 9.514], [3.37, 6.848, 8.129], [5.719, 2.254, 15.123], [9.093, 6.635, 10.455], [9.876, 0.3, 11.745], [0.868, 6.628, 24.334], [0.86, 2.625, 22.766], [0.868, 5.151, 22.95], [4.366, 1.374, 24.346], [9.671, 8.67, 21.039], [9.751, 5.361, 15.053], [2.618, 5.477, 24.766], [0.717, 2.29, 20.621], [6.013, 3.881, 21.055], [6.016, 1.346, 20.9], [6.115, 4.037, 23.24], [6.118, 0.225, 24.772], [0.864, 1.37, 24.346], [7.864, 10.404, 22.952], [6.134, 9.084, 21.107], [2.538, 3.79, 21.184], [2.619, 9.152, 21.04], [6.306, 7.834, 17.351], [2.576, 7.232, 16.911], [4.254, 2.529, 20.601], [7.866, 6.626, 24.337], [4.362, 7.874, 22.758], [0.866, 10.406, 22.944], [8.395, 7.752, 17.187], [2.615, 2.667, 24.72], [7.861, 2.627, 22.76], [5.997, 3.243, 17.828], [9.256, 0.286, 18.374], [6.118, 7.916, 24.714], [7.865, 1.375, 24.344], [4.367, 10.402, 22.957], [2.616, 4.035, 23.244], [9.572, 9.259, 17.169], [4.517, 9.154, 19.153], [2.525, 1.334, 20.647], [4.362, 6.534, 16.274], [6.116, 9.288, 23.242], [9.615, 9.291, 23.23], [9.904, 5.14, 18.493], [2.357, 5.158, 19.672], [1.631, 8.396, 18.633], [4.366, 6.621, 24.341], [2.61, 7.919, 24.711], [9.608, 2.671, 24.722], [7.862, 7.876, 22.751], [1.027, 7.901, 20.616], [2.706, 6.606, 21.044], [9.617, 5.482, 24.764], [4.365, 5.15, 22.951], [4.374, 1.216, 18.984], [9.616, 7.922, 24.701], [4.394, 7.708, 20.585], [4.362, 2.623, 22.761], [2.614, 9.288, 23.236], [3.903, 3.917, 16.228], [9.404, 1.307, 20.485], [6.086, 6.655, 20.166], [6.796, 5.295, 16.573], [7.779, 7.874, 20.536], [9.617, 0.227, 24.762], [6.116, 5.475, 24.765], [9.042, 1.389, 16.706], [7.52, 1.38, 18.731], [6.067, 0.014, 19.419], [2.611, 0.225, 24.765], [0.919, 3.576, 19.074], [7.865, 5.154, 22.949], [0.868, 7.876, 22.748], [6.113, 2.668, 24.715], [9.614, 4.039, 23.245], [3.444, 9.148, 16.819], [7.801, 9.335, 19.113], [5.965, 6.735, 14.714], [7.791, 2.769, 20.501], [7.984, 7.118, 15.232], [1.997, 7.176, 15.002], [5.444, 4.676, 14.026], [8.761, 9.752, 12.288], [8.571, 6.767, 18.993], [8.231, 4.079, 18.756], [9.985, 3.866, 16.867], [5.65, 8.952, 15.083], [0.496, 6.091, 19.922], [0.672, 0.675, 18.976], [5.247, 9.103, 16.696], [5.448, 5.256, 18.106], [0.984, 4.369, 14.932], [7.667, 2.947, 16.591], [3.96, 3.975, 19.136], [4.261, 7.195, 13.571], [2.272, 1.52, 17.031], [1.797, 5.428, 17.592], [5.929, 0.014, 17.221], [8.351, 4.003, 14.862], [2.664, 10.409, 18.803], [4.58, 3.392, 14.738], [9.658, 3.797, 21.144], [3.769, 6.59, 18.794], [1.656, 3.315, 16.544], [3.061, 3.007, 13.812]]}, "structure_after_r2SCAN": {"cell_angstrom": [10.5, 10.5, 30.0], "elements": "O Si O O O Si Si Si Si O O Si O O Si O O Si O O O Si O O O O O Si Si Si O O O O O Si O Si O Si O O O Si Si O O O Si Si O O Si O Si O O O O O O Si O O Si O O O O O O Si Hf O O Hf O Hf O Hf O O Hf O Hf O O O O O Hf Hf Hf O O Hf O O O Hf O Hf O Hf O O O O Hf Hf Hf Hf O Hf O O O Hf O O O O O Hf O Hf O O O O Hf O O O O Hf O O O O O Hf O O Pa Pa O O O O O O O O O O V Pa O Pa O O O O O O Pa V O O Pa O", "tags": "0001011010000111101011011110001101000101110000011001111010000110010101112222112111222211111122212211222211112211122221122121221111122111212222111111111111111111111111111111", "positions_angstrom": [[9.705, 2.914, 5.31], [5.353, 4.503, 6.72], [2.316, 9.972, 5.834], [6.064, 3.661, 10.617], [0.91, 6.389, 7.65], [9.018, 6.221, 11.956], [5.072, 10.437, 11.732], [0.956, 6.766, 6.051], [2.643, 7.132, 13.402], [6.154, 0.969, 7.916], [7.594, 1.298, 5.748], [10.492, 2.656, 8.46], [0.578, 3.699, 7.364], [7.524, 8.676, 10.208], [4.783, 2.691, 10.904], [2.006, 8.129, 12.277], [2.062, 9.882, 10.204], [9.18, 1.547, 6.086], [5.212, 10.095, 10.139], [6.654, 5.392, 6.341], [0.996, 3.56, 12.107], [2.125, 9.663, 11.83], [1.204, 1.643, 8.838], [3.585, 10.186, 12.299], [7.668, 7.245, 12.399], [5.332, 1.537, 11.926], [8.986, 4.578, 11.885], [7.882, 5.614, 7.346], [3.874, 9.891, 6.371], [2.011, 6.292, 8.836], [10.054, 6.631, 13.084], [6.46, 6.241, 9.997], [5.508, 2.968, 6.203], [0.867, 10.528, 12.42], [10.183, 0.298, 5.736], [0.75, 9.684, 6.3], [4.953, 0.424, 5.668], [7.755, 7.192, 9.621], [9.308, 1.839, 7.685], [2.477, 4.043, 12.55], [10.068, 0.09, 10.14], [3.558, 3.585, 11.417], [0.666, 5.363, 5.228], [6.073, 1.426, 6.35], [3.725, 6.947, 6.533], [9.153, 5.271, 6.502], [5.13, 4.514, 8.341], [1.793, 5.732, 10.217], [10.017, 3.378, 11.466], [10.303, 4.247, 6.043], [4.221, 5.457, 6.076], [10.028, 3.344, 9.834], [0.94, 0.086, 9.264], [9.934, 7.235, 16.752], [6.312, 4.718, 9.446], [3.804, 10.355, 7.935], [9.497, 1.906, 11.987], [2.442, 7.147, 5.597], [4.506, 8.368, 6.296], [0.769, 9.697, 7.933], [0.193, 8.203, 5.834], [7.58, 8.825, 11.834], [6.205, 9.474, 12.396], [7.91, 7.113, 7.997], [4.909, 0.551, 8.885], [2.531, 5.606, 12.895], [7.689, 4.542, 8.568], [4.335, 1.928, 9.538], [3.37, 6.848, 8.129], [5.805, 2.824, 15.346], [9.107, 6.66, 10.379], [9.914, 0.353, 11.743], [0.745, 7.295, 24.14], [0.737, 3.293, 22.572], [0.745, 5.818, 22.756], [4.243, 2.041, 24.153], [9.557, 9.349, 20.852], [9.743, 6.075, 15.001], [2.494, 6.145, 24.572], [0.611, 2.902, 20.459], [5.912, 4.564, 20.854], [5.942, 2.022, 20.669], [5.992, 4.705, 23.046], [5.995, 0.893, 24.579], [0.741, 2.038, 24.152], [7.741, 11.072, 22.758], [6.018, 9.771, 20.898], [2.375, 4.403, 21.0], [2.533, 9.808, 20.816], [6.268, 8.318, 17.288], [2.511, 7.728, 16.773], [4.148, 3.151, 20.4], [7.743, 7.294, 24.143], [4.24, 8.542, 22.565], [0.743, 11.073, 22.751], [8.356, 8.492, 17.017], [2.492, 3.335, 24.527], [7.738, 3.295, 22.567], [5.96, 3.994, 17.906], [9.188, 0.998, 18.21], [5.995, 8.584, 24.52], [7.742, 2.043, 24.151], [4.244, 11.07, 22.764], [2.493, 4.703, 23.051], [9.421, 10.07, 16.882], [4.448, 9.767, 18.916], [2.446, 1.973, 20.428], [4.333, 7.054, 16.227], [5.993, 9.956, 23.048], [9.492, 9.959, 23.037], [9.808, 5.916, 18.377], [2.254, 5.799, 19.542], [1.515, 8.98, 18.472], [4.244, 7.289, 24.148], [2.487, 8.587, 24.518], [9.485, 3.339, 24.529], [7.739, 8.544, 22.558], [0.915, 8.551, 20.437], [2.593, 7.262, 20.897], [9.494, 6.15, 24.57], [4.242, 5.818, 22.757], [4.281, 1.836, 18.777], [9.493, 8.59, 24.508], [4.259, 8.39, 20.414], [4.24, 3.291, 22.567], [2.492, 9.956, 23.043], [3.648, 4.35, 16.217], [9.251, 1.98, 20.287], [5.974, 7.315, 20.029], [6.664, 5.82, 16.415], [7.678, 8.586, 20.362], [9.494, 0.895, 24.568], [5.993, 6.143, 24.571], [9.27, 2.318, 16.702], [7.421, 2.056, 18.462], [5.97, 0.678, 19.173], [2.488, 0.893, 24.571], [0.768, 4.143, 18.857], [7.742, 5.822, 22.755], [0.745, 8.544, 22.554], [5.99, 3.336, 24.522], [9.491, 4.707, 23.052], [3.325, 9.649, 16.65], [7.726, 10.005, 18.908], [5.962, 7.094, 14.66], [7.673, 3.444, 20.292], [7.997, 7.711, 15.128], [1.936, 7.428, 14.859], [5.216, 5.053, 14.076], [8.793, 9.802, 12.273], [8.468, 7.461, 18.841], [8.139, 4.813, 18.612], [9.756, 4.758, 16.703], [5.54, 9.284, 14.992], [0.39, 6.718, 19.857], [0.575, 1.198, 18.944], [5.137, 9.522, 16.599], [5.459, 5.917, 18.187], [0.864, 4.78, 14.862], [7.662, 3.715, 16.474], [3.854, 4.642, 19.023], [4.251, 7.446, 13.497], [2.106, 1.982, 16.93], [1.641, 5.996, 17.496], [5.847, 0.461, 17.005], [8.238, 4.826, 14.707], [2.562, 11.012, 18.595], [4.476, 3.761, 14.858], [9.542, 4.433, 20.946], [3.667, 7.209, 18.672], [1.402, 3.811, 16.516], [3.059, 3.198, 13.874]]}, "run_times": ["melt and quench of 2 cells with the learned potential PET-MAD, 64 runs (172 atoms): 1,989 to 6,439 s each on 4 vCPUs (AMD EPYC, Intel Xeon).", "r²SCAN relaxation, 128 runs (172 atoms): 423 to 2,079 s each on 16 vCPUs (AMD EPYC, Intel Xeon).", "HSE06 single point, 4 runs (172 atoms): 623 to 1,666 s each on 16 vCPUs (AMD EPYC, Intel Xeon)."]}